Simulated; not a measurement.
{"formula": "Sc5Te6", "space_group": "C2/m", "property": "Bader charges", "method": {"name": "r²SCAN+rVV10, with Bader's analysis of the density", "program": "our DFT code", "known_error": "In our tests on over 100 crystals, our DFT code's and VASP's mean charges of an element differed by 0.01 e in the median, and by about 0.3 e at most, in perchlorates, where our DFT code's match a calculation with all the electrons."}, "notes": ["A Bader charge is not an oxidation state: in a salt it's usually smaller, and in an alloy it also counts how the atoms share the space.", "Our own script averages the atoms' charges, and gives any maximum of the density on a bond between two like atoms of a non-metal or metalloid to those atoms.", "Electrons between the atoms, as in an electride, count as an atom's unless the density has a maximum there.", "The values leave out spin–orbit coupling."], "values": {"mean_charges_e": {"Sc": 1.59, "Te": -1.32}, "mean_basin_volumes_Å3": {"Sc": 12.2, "Te": 39.1}}, "structure": {"cell": {"a": 7.142, "b": 12.321, "c": 7.128, "beta": 109.56}, "sites": [["Sc", "2a", 0, 0, 0], ["Sc", "4g", 0, 0.3311, 0], ["Sc", "4h", 0, 0.1646, 0.5], ["Te", "4i", 0.256, 0, 0.7467], ["Te", "8j", 0.2445, 0.3366, 0.7452]], "relaxed_in": "r²SCAN+rVV10", "starting_structure": "a calculated one from the Alexandria database"}, "ground_state": {"method": "r²SCAN+rVV10", "program": "our DFT code", "energy_above_hull_meV_per_atom": 29, "magnetic_order": "none"}, "notes_on_the_results": {"notes": ["The remaining notes are on the crystal's structure and ground state.", "The crystal lies 29 meV per atom above another structure of this formula, one built by analogy with a form of Zr₅Te₆, in space group P-3m1."]}, "run_times": {"this_property": ["Our DFT code, r²SCAN+rVV10 single point with Bader charges (11 atoms, 288 k-points): 16 s on 16 vCPUs (AMD EPYC)."]}}